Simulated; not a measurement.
{"material": "amorphous SiO₂/largely crystalline HfO₂ with an oxide layer of 75% Al and 25% La", "family": "dipole layers between amorphous silica and largely crystalline hafnia", "design": {"dopant": "Al", "codopant": "La", "share": 25}, "added_cations_1e14_per_cm2": {"Al": 5.44, "La": 1.81}, "method": "Learned potentials made this structure. NEP89 quenched the two films, and PET-MAD relaxed them, and then, with every mass set to 25 u, melted the middle of the stack at 5000 K, held it at 3200 K for 4.5 ps, cooled it to 1400 K in 9 ps and then to 100 K, and relaxed it. r²SCAN at 500 eV (PAW, Γ point, dipole correction) then relaxed it for up to 12 steps, towards 0.12 eV/Å. Atoms tagged 0 stayed where the potentials put them, and those tagged 2 moved as one body. The undoped stacks' and crystalline oxides' values were calculated beforehand in the DFT code, with the same PAW files. A threshold shift is the vacuum step of a blank, which is the same stack with a layer of HfO₂, less this stack's.", "check_against_measurements": "This method missed its check: for six elements, differences between mean shifts were 0.32 V off, where 0.25 was allowed and predicting no change gives 0.44. That supports a large change's direction, and not its size. The other quantities are unchecked. Measured with Al alone, in other stacks: +40 mV for each 10¹⁴/cm² (Suarez-Segovia et al., IEEE Electron Device Letters), and +0.12 V for 0.56 nm of its oxide (Zheng et al., IEEE Transactions on Electron Devices, 2022).", "limits": "There is no silicon channel, gate metal or fixed charge, and the layer was put at the interface by hand. The potentials have no explicit long-range electrostatics. PET-MAD's energies favour large dipoles more than r²SCAN's do, so it probably exaggerates differences between layers. The slab's free faces can set its gap. The melt's height is fixed by an assumed volume for each oxide, which the added thickness mostly repeats.", "note": "This is one small glass. Its step scatters from glass to glass by 0.6 to 1.2 V, depending on the layer, so only the mean of many is a prediction. A state's shares are as the DFT code divides it among the atoms, and another division would give other shares.", "zero_of_the_shifts": "The blank only adds HfO₂ to HfO₂, which should shift nothing, yet its vacuum step lies 0.26 ± 0.05 V from that of the stack with no layer, for an unknown cause. So the zero of these shifts is unsure by about that much, and those from the blank were mostly more negative than the measured ones. This layer's mean shift is negative from the blank and positive from the stack with no layer, so the calculation doesn't show which way it moves a threshold.", "threshold_shift_of_all_cells_V": {"mean": -0.22, "standard_error": 0.081, "cells": 126, "mean_from_the_stack_with_no_layer": 0.052}, "r2SCAN": {"vacuum_step_hafnia_less_silica_eV": 0.469, "slab_gap_eV": 2.439, "highest_filled_state_shares": {"Si": 0.0, "O": 0.94, "Hf": 0.03, "Al": 0.02, "La": 0.01}, "lowest_empty_state_shares": {"Si": 0.46, "O": 0.54, "Hf": 0.0, "Al": 0.0, "La": 0.0}, "threshold_shift_V": -2.443, "largest_force_left_eV_per_angstrom": 0.058, "dopants": {"Al": {"effective_coordination_number": 4.09, "oxygen_bond_angstrom": 1.789, "share_of_its_oxygens_on_Si": 0.4, "share_of_its_oxygens_on_Hf": 0.5}, "La": {"effective_coordination_number": 4.74, "oxygen_bond_angstrom": 2.441, "share_of_its_oxygens_on_Si": 0.27, "share_of_its_oxygens_on_Hf": 0.64}}, "Si_O_Si_bridges": 43, "oxygens_on_one_Si": 9, "O_O_bonds": 0}, "structure_from_the_learned_potentials": {"cell_angstrom": [10.5, 10.5, 29.0], "elements": "Si Si O O O Si O Si Si O O Si O O Si O O O O O O Si O O Si Si Si Si O O O Si O O O O Si O Si O O O O O Si O O O Si O O Si O Si O O Si O O O Si O Si O O O O O Si O Si O O O O Hf O Hf O Hf O O Hf O Hf Hf O O Hf O O O Hf O Hf O Hf O O O Hf O Hf O Hf Hf O Hf O O O O O O O O O O O O Hf O O O O Hf Hf O O Hf O O O Hf Hf Hf O Hf O O Hf O O O O O Al La O Al Al O O Al O O Al O Al La O O O O", "tags": "01101100010001111011011010111101100111011111110010010011101000001100010021211111222212222112121221111122111221211121212122121212122221222111221111111111111111111111", "positions_angstrom": [[5.265, 9.789, 6.308], [7.54, 5.868, 9.374], [9.293, 1.535, 13.372], [4.364, 3.748, 6.713], [8.548, 5.282, 10.47], [1.4, 4.856, 12.682], [2.082, 4.79, 7.364], [4.171, 7.804, 8.322], [0.012, 1.104, 7.035], [1.065, 8.966, 14.163], [4.382, 6.175, 8.041], [0.307, 8.926, 6.044], [2.952, 1.602, 7.518], [9.631, 3.041, 11.108], [9.734, 8.565, 11.368], [5.241, 1.405, 16.711], [7.215, 4.72, 18.066], [5.263, 8.869, 7.686], [8.422, 9.31, 11.965], [10.038, 7.416, 12.407], [6.665, 4.502, 8.834], [5.258, 7.542, 10.921], [1.847, 2.95, 9.234], [0.81, 10.486, 6.147], [10.329, 2.4, 12.445], [8.231, 9.89, 6.28], [2.624, 9.474, 13.986], [5.65, 3.333, 14.411], [4.545, 6.402, 11.801], [1.019, 1.439, 11.982], [0.596, 0.721, 8.533], [7.749, 1.344, 13.942], [0.507, 3.612, 13.294], [3.448, 6.298, 5.672], [4.139, 8.991, 5.382], [1.568, 6.103, 13.629], [1.687, 0.087, 11.403], [6.818, 0.202, 13.26], [2.056, 1.378, 8.851], [5.858, 8.805, 11.666], [9.312, 8.078, 9.867], [9.216, 9.21, 16.369], [6.434, 6.813, 10.043], [7.028, 2.763, 13.728], [9.971, 4.491, 10.428], [2.738, 10.02, 12.442], [1.498, 8.148, 5.252], [10.365, 4.466, 8.84], [7.022, 9.168, 12.756], [6.758, 9.815, 5.622], [2.825, 8.132, 7.463], [5.595, 3.635, 9.536], [8.307, 6.558, 8.133], [2.994, 7.885, 5.855], [4.106, 8.038, 9.888], [2.599, 0.51, 10.08], [4.388, 4.866, 12.21], [8.932, 0.849, 6.672], [0.48, 9.574, 11.08], [9.318, 9.075, 5.354], [3.603, 5.219, 6.933], [0.397, 2.699, 6.925], [4.455, 2.186, 7.32], [5.073, 0.924, 6.483], [4.982, 3.916, 10.917], [0.683, 5.165, 11.232], [5.297, 2.321, 8.719], [10.45, 8.149, 7.462], [1.056, 3.74, 8.033], [4.948, 6.571, 15.632], [9.045, 8.014, 8.291], [8.076, 9.159, 7.713], [2.101, 5.697, 23.688], [3.811, 9.723, 18.224], [9.097, 5.697, 23.684], [9.094, 8.611, 18.234], [5.62, 7.137, 19.856], [3.914, 5.746, 19.632], [0.146, 7.189, 17.885], [7.399, 0.863, 19.643], [9.09, 2.888, 23.744], [2.096, 0.446, 23.694], [0.348, 1.738, 23.322], [0.352, 0.485, 21.738], [9.101, 3.445, 18.305], [9.104, 9.576, 22.224], [9.102, 0.448, 23.696], [0.347, 3.211, 21.936], [3.849, 6.987, 23.32], [5.75, 9.21, 16.256], [3.973, 4.242, 18.142], [5.599, 8.137, 23.747], [7.318, 6.012, 19.649], [5.594, 0.446, 23.68], [2.12, 8.497, 18.255], [7.357, 0.48, 21.738], [2.1, 4.324, 22.217], [9.023, 4.602, 20.047], [2.25, 1.885, 19.404], [2.07, 9.907, 20.134], [5.759, 3.245, 17.888], [5.622, 9.828, 20.084], [9.094, 4.322, 22.218], [7.335, 5.733, 21.738], [0.325, 6.067, 19.702], [3.825, 0.612, 19.68], [2.562, 2.317, 16.577], [5.592, 4.326, 22.221], [2.101, 2.889, 23.745], [7.217, 10.042, 18.094], [2.099, 8.139, 23.746], [9.274, 4.559, 16.515], [6.04, 3.896, 15.878], [2.018, 5.297, 16.55], [7.354, 8.457, 21.935], [0.128, 2.092, 17.854], [5.594, 5.695, 23.699], [9.098, 9.894, 19.926], [3.837, 0.478, 21.733], [2.168, 4.594, 20.069], [5.6, 9.568, 22.217], [5.592, 2.887, 23.745], [2.077, 7.115, 19.732], [3.85, 8.453, 21.927], [7.533, 2.144, 17.97], [3.844, 1.737, 23.314], [2.049, 3.482, 18.015], [3.846, 3.201, 21.919], [5.629, 4.593, 20.098], [7.348, 6.986, 23.322], [0.352, 8.457, 21.925], [0.354, 5.734, 21.733], [7.342, 3.207, 21.926], [0.39, 0.815, 19.566], [0.352, 6.99, 23.316], [2.101, 9.575, 22.219], [3.853, 5.73, 21.736], [5.568, 8.554, 18.376], [0.541, 9.878, 18.095], [9.928, 6.641, 15.253], [7.345, 1.74, 23.316], [9.104, 8.137, 23.748], [4.432, 2.325, 14.311], [5.462, 1.849, 19.45], [6.81, 8.086, 13.953], [9.061, 7.145, 19.853], [3.319, 6.536, 16.37], [7.567, 5.949, 15.851], [2.694, 0.186, 15.068], [0.358, 7.339, 13.951], [5.289, 8.138, 14.932], [3.872, 8.505, 14.056], [0.37, 4.663, 18.271], [6.625, 0.258, 16.537], [2.3, 7.99, 16.382], [9.146, 1.919, 19.913], [0.233, 5.749, 16.594], [7.903, 0.914, 15.487], [3.747, 1.47, 15.664], [0.134, 0.25, 15.869], [5.357, 4.621, 13.438], [2.902, 4.323, 12.313], [3.978, 7.07, 18.021], [7.362, 7.394, 17.904]]}, "structure_after_r2SCAN": {"cell_angstrom": [10.5, 10.5, 29.0], "elements": "Si Si O O O Si O Si Si O O Si O O Si O O O O O O Si O O Si Si Si Si O O O Si O O O O Si O Si O O O O O Si O O O Si O O Si O Si O O Si O O O Si O Si O O O O O Si O Si O O O O Hf O Hf O Hf O O Hf O Hf Hf O O Hf O O O Hf O Hf O Hf O O O Hf O Hf O Hf Hf O Hf O O O O O O O O O O O O Hf O O O O Hf Hf O O Hf O O O Hf Hf Hf O Hf O O Hf O O O O O Al La O Al Al O O Al O O Al O Al La O O O O", "tags": "01101100010001111011011010111101100111011111110010010011101000001100010021211111222212222112121221111122111221211121212122121212122221222111221111111111111111111111", "positions_angstrom": [[5.265, 9.789, 6.308], [7.551, 5.857, 9.376], [9.444, 1.558, 13.38], [4.364, 3.748, 6.713], [8.571, 5.291, 10.475], [1.51, 4.891, 12.632], [2.082, 4.79, 7.364], [4.171, 7.804, 8.322], [0.012, 1.104, 7.035], [1.287, 8.989, 14.182], [4.382, 6.175, 8.041], [0.307, 8.926, 6.044], [2.952, 1.602, 7.518], [9.687, 3.066, 11.121], [9.827, 8.596, 11.353], [5.43, 1.456, 16.805], [7.496, 4.766, 18.119], [5.263, 8.869, 7.686], [8.524, 9.402, 11.876], [10.111, 7.49, 12.447], [6.665, 4.502, 8.834], [5.324, 7.583, 10.92], [1.841, 2.946, 9.229], [0.81, 10.486, 6.147], [10.44, 2.426, 12.428], [8.231, 9.89, 6.28], [2.827, 9.531, 14.001], [5.856, 3.403, 14.453], [4.666, 6.422, 11.812], [1.101, 1.459, 11.912], [0.596, 0.721, 8.533], [7.887, 1.41, 13.927], [0.64, 3.638, 13.256], [3.448, 6.298, 5.672], [4.139, 8.991, 5.382], [1.692, 6.153, 13.55], [1.792, 0.094, 11.403], [6.948, 0.347, 13.13], [2.056, 1.378, 8.851], [5.962, 8.871, 11.599], [9.384, 8.081, 9.855], [9.482, 9.332, 16.435], [6.474, 6.848, 10.012], [7.241, 2.878, 13.738], [10.004, 4.513, 10.436], [2.868, 10.103, 12.453], [1.498, 8.148, 5.252], [10.365, 4.466, 8.84], [7.127, 9.288, 12.682], [6.758, 9.815, 5.622], [2.825, 8.132, 7.463], [5.672, 3.583, 9.588], [8.307, 6.558, 8.133], [2.994, 7.885, 5.855], [4.142, 8.043, 9.891], [2.653, 0.501, 10.042], [4.509, 4.887, 12.244], [8.932, 0.849, 6.672], [0.615, 9.549, 11.065], [9.318, 9.075, 5.354], [3.603, 5.219, 6.933], [0.397, 2.699, 6.925], [4.455, 2.186, 7.32], [5.073, 0.924, 6.483], [5.135, 3.904, 10.988], [0.742, 5.192, 11.199], [5.297, 2.321, 8.719], [10.45, 8.149, 7.462], [1.056, 3.74, 8.033], [5.193, 6.659, 15.645], [9.045, 8.014, 8.291], [8.076, 9.159, 7.713], [2.391, 5.782, 23.748], [4.098, 9.773, 18.298], [9.387, 5.782, 23.744], [9.381, 8.674, 18.282], [5.912, 7.202, 19.916], [4.194, 5.795, 19.692], [0.412, 7.222, 17.923], [7.677, 0.919, 19.702], [9.38, 2.972, 23.804], [2.386, 0.531, 23.754], [0.638, 1.823, 23.382], [0.642, 0.57, 21.798], [9.37, 3.492, 18.363], [9.393, 9.66, 22.284], [9.392, 0.533, 23.756], [0.637, 3.296, 21.996], [4.139, 7.071, 23.38], [5.979, 9.265, 16.302], [4.238, 4.276, 18.197], [5.888, 8.221, 23.807], [7.611, 6.081, 19.711], [5.884, 0.531, 23.74], [2.409, 8.564, 18.318], [7.646, 0.564, 21.798], [2.39, 4.409, 22.277], [9.313, 4.671, 20.095], [2.537, 1.933, 19.393], [2.351, 9.982, 20.189], [6.03, 3.296, 17.962], [5.909, 9.897, 20.145], [9.384, 4.407, 22.278], [7.625, 5.818, 21.798], [0.609, 6.108, 19.754], [4.112, 0.674, 19.746], [2.745, 2.394, 16.546], [5.882, 4.411, 22.281], [2.391, 2.973, 23.805], [7.458, 10.098, 18.143], [2.389, 8.224, 23.806], [9.562, 4.599, 16.561], [6.259, 3.955, 15.922], [2.288, 5.387, 16.583], [7.643, 8.542, 21.995], [0.365, 2.101, 17.885], [5.884, 5.779, 23.759], [9.376, 9.97, 19.962], [4.127, 0.562, 21.793], [2.447, 4.659, 20.125], [5.89, 9.653, 22.277], [5.881, 2.972, 23.805], [2.355, 7.172, 19.775], [4.14, 8.538, 21.987], [7.802, 2.186, 18.005], [4.134, 1.822, 23.374], [2.326, 3.536, 18.037], [4.136, 3.286, 21.979], [5.916, 4.656, 20.144], [7.638, 7.071, 23.382], [0.642, 8.542, 21.985], [0.643, 5.819, 21.793], [7.631, 3.292, 21.986], [0.663, 0.869, 19.621], [0.642, 7.075, 23.376], [2.39, 9.659, 22.279], [4.143, 5.815, 21.796], [5.846, 8.609, 18.449], [0.821, 9.921, 18.154], [10.169, 6.702, 15.306], [7.634, 1.825, 23.376], [9.394, 8.221, 23.808], [4.694, 2.33, 14.36], [5.748, 1.911, 19.516], [6.973, 8.248, 13.907], [9.353, 7.218, 19.914], [3.594, 6.618, 16.43], [7.827, 5.975, 15.944], [2.904, 0.248, 15.081], [0.518, 7.398, 13.955], [5.507, 8.232, 14.954], [4.117, 8.613, 14.027], [0.652, 4.689, 18.324], [6.823, 0.315, 16.603], [2.613, 8.094, 16.435], [9.422, 1.994, 19.97], [0.502, 5.811, 16.638], [8.008, 0.94, 15.453], [3.966, 1.521, 15.713], [0.402, 0.361, 15.951], [5.46, 4.674, 13.491], [3.012, 4.354, 12.267], [4.266, 7.108, 18.078], [7.654, 7.444, 17.957]]}, "run_times": ["melt and quench of 2 cells with the learned potential PET-MAD, 64 runs (164 atoms): 3,128 to 5,920 s each on 4 vCPUs (AMD EPYC).", "r²SCAN relaxation, 128 runs (164 atoms): 128 to 1,549 s each on 16 vCPUs (AMD EPYC, Intel Xeon).", "HSE06 single point, 4 runs (164 atoms): 584 to 747 s each on 16 vCPUs (Intel Xeon)."]}